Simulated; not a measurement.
{"formula": "C15H12BrClN2O3", "space_group": "Cc", "property": "band gap", "method": {"name": "HSE06, without phonons or spin–orbit coupling, but for the values that name the coupling", "program": "dft", "known_error": ""}, "notes": ["Coordinates of k are in the reciprocal axes of the conventional cell."], "structure": {"cell": {"a": 10.372, "b": 12.774, "c": 10.767, "beta": 94.54}, "sites": [["C", "4a", 0, 0.0215, 0], ["C", "4a", 0.0078, 0.1053, 0.0822], ["C", "4a", 0.0255, 0.2762, 0.2443], ["C", "4a", 0.1532, 0.358, 0.8009], ["C", "4a", 0.1624, 0.2692, 0.7284], ["C", "4a", 0.1955, 0.353, 0.9268], ["C", "4a", 0.2139, 0.1752, 0.7769], ["C", "4a", 0.2476, 0.2622, 0.9789], ["C", "4a", 0.257, 0.1725, 0.9052], ["C", "4a", 0.3059, 0.0767, 0.9627], ["C", "4a", 0.359, 0.1813, 0.3655], ["C", "4a", 0.4006, 0.3681, 0.3403], ["C", "4a", 0.4059, 0.2819, 0.4208], ["C", "4a", 0.4454, 0.4656, 0.3789], ["C", "4a", 0.4593, 0.297, 0.5444], ["H", "4a", 0.02, 0.3534, 0.2867], ["H", "4a", 0.0382, 0.0536, 0.5319], ["H", "4a", 0.0551, 0.0948, 0.1745], ["H", "4a", 0.1264, 0.2529, 0.2406], ["H", "4a", 0.1108, 0.429, 0.761], ["H", "4a", 0.2562, 0.0325, 0.7588], ["H", "4a", 0.2793, 0.2575, 0.0771], ["H", "4a", 0.3327, 0.0765, 0.0629], ["H", "4a", 0.3605, 0.3559, 0.2455], ["H", "4a", 0.3765, 0.1046, 0.5365], ["H", "4a", 0.437, 0.469, 0.8149], ["H", "4a", 0.4742, 0.2806, 0.7984], ["O", "4a", 0.2202, 0.0915, 0.7033], ["O", "4a", 0.3257, 0.1724, 0.2535], ["O", "4a", 0.4633, 0.2132, 0.6219], ["N", "4a", 0.3128, 0.0053, 0.3934], ["N", "4a", 0.3537, 0.0968, 0.4432], ["Br", "4a", 0.0955, 0.2719, 0.56], ["Cl", "4a", 0.1757, 0.4624, 0.0191]], "relaxed_in": "r²SCAN+rVV10", "starting_structure": "a measured one from the Crystallography Open Database"}, "values": {"band_gap_eV": 3.26, "gap_type": "direct", "valence_top_at": "zone-boundary point k = (0, 1, 0)", "conduction_bottom_at": "zone-boundary point k = (0, 1, 0)", "least_direct_gap_eV": 3.26, "band_gap_with_spin_orbit_eV": 3.26}, "ground_state": {"method": "r²SCAN+rVV10", "program": "dft", "energy_above_hull_meV_per_atom": 323, "band_gap_eV": 2.53, "magnetic_order": "none"}, "notes_on_the_results": {"notes": ["The valence bands are as high at the zone-boundary point k = (0.5, 0.5, 0), to within 0.01 eV.", "Spin–orbit coupling doesn't change the gap in r²SCAN on this structure, and so is taken not to change HSE06's.", "The remaining notes are on the crystal's structure and ground state.", "Its volume ends 7% smaller than in the measured structure from which it began. The calculation leaves out thermal and zero-point expansion."]}, "run_times": {"this_property": ["HSE06 single point with band energies (68 atoms, 18 k-points, bands at 5 k-points): 73 s on 32 vCPUs (Intel Xeon).", "r²SCAN single point, 2 runs (68 atoms): 21 s (18 k-points) and 64 s (63 k-points) on 16 vCPUs (Intel Xeon).", "r²SCAN single point with band energies, 2 runs (68 atoms, 18 k-points): 46 s (bands at 34 k-points) and 60 s (bands at 52 k-points) on 16 vCPUs (Intel Xeon).", "r²SCAN+SOC single point with band energies (68 atoms, 18 k-points, with a search for the band edges over many further k-points): 5.3 min on 16 vCPUs (Intel Xeon).", "Together these used 2.9 vCPU-hours.", "Of these, the runs added for a study of the band edges with spin–orbit coupling (methods run: r²SCAN, r²SCAN+SOC) used 2.3 vCPU-hours.", "A calculation may also rest on runs that weren't added for it."]}}